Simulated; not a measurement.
{"series": "Ir(CH3C(O)CHC(CH2)O)(acac)* (acac is acetylacetonate, C5H7O2), on the clean faces of conductors", "what_changes": "the face", "about": "These values are gathered from the members' own records, and the series may have further members that aren't given here. A pair of members is compared in the methods that have both. The methods disagree on it if two put it in opposite orders, each by more than any stated margin, and it's otherwise too close to tell if one is within that margin. Signs are counted likewise. A percentage is null where the mean size is within the margin. Agreement between methods doesn't show that they're right.", "quantities": [{"quantity": "the energy of Ir(solid) + 10 CH4(g) + 4 H2O(g) → Ir(CH3C(O)CHC(CH2)O)(acac)* + 17.5 H2(g), in eV", "methods_and_checks": ["Plane-wave PAW DFT. rev-vdW-DF2 made the structures and vibrations, from starts that learned potentials proposed, and r²SCAN+rVV10, optB88-vdW and RPBE are single points on those structures. optB88-vdW is close kin to rev-vdW-DF2, so their agreement shows little, and RPBE has no dispersion, so it binds large fragments too weakly. A star marks what is adsorbed. Each fragment is alone in its cell on a clean face, where a film that grows is crowded and rough. Energies are electronic, with no zero-point energy unless they say so. Against 9 binding energies of H, O and small molecules on Ru, Rh and Ir, derived from measurements, the mean absolute error was 0.33 eV (29% of the mean size) in rev-vdW-DF2, 0.49 (43%) in r²SCAN+rVV10, 0.33 (29%) in optB88-vdW and 0.29 (25%) in RPBE. In rev-vdW-DF2, all of them were too strong. RPBE's error is mostly that of NH₃ and two alkanes, which it binds too weakly or not at all. In rev-vdW-DF2, 7 differences between them of over 0.2 eV (0.61 on average) were 25% off, and 100% had the right sign. So rev-vdW-DF2 missed our pass mark (0.2 eV and 25%, with differences under 50% off and 85% right in sign). Trends between faces are barely tested. No measured case had a halogen, a precursor or a large ligand, or was on Mo or a compound. In all 26 whole reactions that were checked against tabulated enthalpies (of metal halides, carbonyls and RuO₄), all four methods put the way from the gaseous precursor to the film too far uphill, by a mean 1.6 to 1.9 eV a molecule (47% to 57% of the mean size). Their spread doesn't show this error, and how it's shared among the steps is unknown."], "members": [{"member": "IrAl(110)", "rev-vdW-DF2": 9.74, "r²SCAN+rVV10": 10.74, "optB88-vdW": 9.33, "RPBE": 13.9}, {"member": "IrSi(011)", "rev-vdW-DF2": 8.78, "r²SCAN+rVV10": 9.54, "optB88-vdW": 8.43, "RPBE": 13.18}], "agreement": {"margin": 0.05, "all methods but RPBE": {"on_each_member's_sign": {"agree": 2, "disagree": 0}, "on_each_pair's_order": {"agree": 1, "disagree": 0}}, "all methods": {"on_each_member's_sign": {"agree": 2, "disagree": 0}, "on_each_pair's_order": {"agree": 1, "disagree": 0}}, "r²SCAN+rVV10 against rev-vdW-DF2": {"on_each_member's_sign": {"agree": 2, "disagree": 0}, "on_each_pair's_order": {"agree": 1, "disagree": 0}, "mean_difference": 0.88, "mean_absolute_difference_as_percent_of_the_mean_size": 9.5, "mean_absolute_difference_in_changes_between_members_as_percent_of_their_mean_size": 25.0}, "optB88-vdW against rev-vdW-DF2": {"on_each_member's_sign": {"agree": 2, "disagree": 0}, "on_each_pair's_order": {"agree": 1, "disagree": 0}, "mean_difference": -0.38, "mean_absolute_difference_as_percent_of_the_mean_size": 4.1, "mean_absolute_difference_in_changes_between_members_as_percent_of_their_mean_size": 6.3}, "RPBE against rev-vdW-DF2": {"on_each_member's_sign": {"agree": 2, "disagree": 0}, "on_each_pair's_order": {"agree": 1, "disagree": 0}, "mean_difference": 4.28, "mean_absolute_difference_as_percent_of_the_mean_size": 46.2, "mean_absolute_difference_in_changes_between_members_as_percent_of_their_mean_size": 25.0}}}]}